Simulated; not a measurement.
{"formula": "CrNb2Te6", "space_group": "C2/m", "property": "relaxed structure and formation energy", "method": {"name": "r²SCAN+rVV10", "program": "dft", "known_error": "On layered crystals in our tests, it missed measured formation enthalpies by 0.08 eV per atom and volumes by 1.9% on average. Its competing phases and elements may have used any of our builds. Put on one zero, their energies agreed within 0.13 meV per atom in nine of ten, but about one magnetic run in fifty ended in another state."}, "notes": ["A learned potential took the relaxation's first steps, and DFT finished it. No distortion of lower symmetry was looked for, except any that an order of spins or orbitals brings, so the crystal may be unstable against one.", "The values with spin–orbit coupling rest on a further run, with no atom moved and the spins started along c. All the others leave it out.", "The hull is built from a list of measured and predicted phases of these elements, in the same method. Most of those were relaxed by a learned potential and then loosely by DFT, which in a few left the potential's cell as it was.", "In our tests the cohesive energies of 22 transition metals missed by 0.4 eV per atom on average, and a compound carries its elements' errors in proportion.", "The states at the Fermi level are averaged over about 0.1 eV.", "A label such as Te1 counts that element's sites, in the structure's order.", "The formation energy is relative to antiferromagnetic bcc Cr, bcc Nb and trigonal Te.", "Our list of phases has no other structure of this formula, so none was compared.", "r²SCAN+rVV10 can give a metal moments that are too large, or that the real one lacks, and can choose the wrong order."], "caution": "Some of these results are doubtful; see the notes after them.", "values": {"formation_energy_eV_per_atom": -0.461, "energy_above_hull_meV_per_atom": 37, "cohesive_energy_eV_per_atom": 4.05, "band_gap_eV": 0.0, "states_at_fermi_level_per_eV_per_atom": 0.44, "unenhanced_sommerfeld_coefficient_mJ_per_K2_per_mol_of_atoms": 1.04, "density_g_per_cm3": 6.87, "volume_Å3_per_atom": 26.94, "magnetic_order": "antiferromagnetic", "kind_of_order_is_decided_in_this_method": false, "net_moment_μB_per_formula_unit": 0.0, "formation_energy_with_spin_orbit_eV_per_atom": -0.461, "band_gap_with_spin_orbit_eV": 0.0, "states_at_fermi_level_with_spin_orbit_per_eV_per_atom": 0.44, "dimensions_of_bonding": 2, "is_polar": false, "nearest_neighbours_Å": {"Cr–Te": 2.71, "Nb–Te": 2.78}, "neighbours": {"Cr": "6 Te (4 at 2.71 and 2 at 2.73 Å) [CrTe₆ octahedron]", "Nb": "6 Te at 2.78 to 2.85 Å and 2 Nb at 3.43 Å [NbTe₆ octahedron, angles 83 to 104°]", "Te1": "1 Cr at 2.73 Å and 2 Nb at 2.82 Å", "Te2": "3 Nb (1 at 2.78 and 2 at 2.79 Å)", "Te3": "2 Cr at 2.71 Å and 1 Nb at 2.85 Å"}, "shortest_distances_of_other_pairs_Å": {"Cr–Cr": 3.75}, "lowest_mixture_of_other_formulas": [{"formula": "NbTe2", "space_group": "C2/m", "share_of_atoms": 0.583, "formation_energy_eV_per_atom": -0.547, "structure_is_from": "the Materials Project"}, {"formula": "Cr2Te3", "space_group": "P-31c", "share_of_atoms": 0.278, "formation_energy_eV_per_atom": -0.454, "structure_is_from": "the Materials Project"}, {"formula": "NbTe4", "space_group": "P4/ncc", "share_of_atoms": 0.139, "formation_energy_eV_per_atom": -0.385, "structure_is_from": "the Materials Project"}], "energy_above_that_mixture_meV_per_atom": 37}, "structure": {"cell": {"a": 14.587, "b": 3.747, "c": 9.273, "beta": 106.91}, "sites": [["Cr", "2a", 0, 0, 0], ["Nb", "4i", 0.3196, 0, 0.6459], ["Te", "4i", 0.0295, 0, 0.3042], ["Te", "4i", 0.3203, 0, 0.3464], ["Te", "4i", 0.3608, 0, 0.9657]], "relaxed_in": "r²SCAN+rVV10", "before_relaxation": {"source": "a calculated one from the Alexandria database", "space_group": "C2/m", "cell": {"a": 14.864, "b": 3.617, "c": 9.455, "beta": 107.08}, "sites": [["Cr", "2a", 0, 0, 0], ["Nb", "4i", 0.3123, 0, 0.6325], ["Te", "4i", 0.0329, 0, 0.2988], ["Te", "4i", 0.3254, 0, 0.3431], ["Te", "4i", 0.3593, 0, 0.9547]]}}, "notes_on_the_results": {"notes": ["Through its 6 Te, Cr shares edges with 2 Cr and 4 Nb. Through its 6 Te, Nb shares edges with 2 Cr and 4 Nb.", "The strongest bonds, judged by their lengths, form layers, and the shortest contact between those is Te–Te at 3.70 Å.", "The magnetic order is undecided, since the lowest states are too close to rank with confidence."]}, "run_times": {"relaxation_and_ground_state": ["The learned potential PET-OMat, first guess at the structure, which DFT may not use (9 atoms): 9 s on 4 vCPUs (AMD EPYC).", "r²SCAN+rVV10 single point (9 atoms, 60 k-points, spin-polarised): 20 s on 4 vCPUs (AMD EPYC).", "r²SCAN+rVV10 single point, 17 runs (spin-polarised, light settings): from 11 s (9 atoms, 225 k-points) to 3.8 min (36 atoms, 75 k-points) on 16 vCPUs (AMD EPYC), summing to 10 min.", "r²SCAN+rVV10 relaxation, 3 runs (spin-polarised): from 38 s (9 atoms, 432 k-points, 4 steps) to 62 s (18 atoms, 216 k-points, 4 steps) on 16 vCPUs (AMD EPYC), summing to 2.5 min.", "r²SCAN+rVV10 single point with band energies (18 atoms, 216 k-points, bands at 147 k-points, spin-polarised): 94 s on 16 vCPUs (AMD EPYC).", "r²SCAN+rVV10 single point with density of states (18 atoms, 48 k-points, 384-point k-mesh for the density of states, spin-polarised): 46 s on 16 vCPUs (AMD EPYC).", "r²SCAN+rVV10+SOC single point with density of states (18 atoms, 48 k-points, 384-point k-mesh for the density of states): 2.7 min on 16 vCPUs (AMD EPYC).", "Together these used 4.7 vCPU-hours."]}}